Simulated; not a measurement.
{"formula": "Cu2(OH)3Cl", "space_group": "C2/m", "property": "dielectric response", "method": {"name": "r²SCAN finite displacements for the vibrations and the Born charges, by forces and Berry phases, and HSE06 perturbation theory for the electronic permittivity, at 0 K, in its magnetic order", "program": "dft", "known_error": "In our tests of this method on magnetic insulators in which HSE06 gave a value, most of them with a U, the electronic permittivity was typically 5% from the measured one (12 crystals, whose mean errors reached 10%), and the static one typically 7% (15, many measured at room temperature, whose mean errors reached 21%), but no tested crystal was molecular or hydrogen-bonded."}, "notes": ["Perturbation theory here doesn't take r²SCAN with spin, so the electronic permittivity is HSE06's, on the same structure.", "Harmonic stretches of bonds to H lie several per cent above the real ones.", "The indices and the reflectance, at normal incidence, hold well below the gap and above the vibrations, and the polarisability is by Clausius and Mossotti's relation. A single permittivity is a mean over directions, and the single index and the reflectance follow from the mean electronic permittivity. The principal indices are listed lowest first, and the birefringence is their spread.", "Tensors have x along a and y in the plane of a and b, and a Born tensor is that of the atom at its site's listed position, with a row for each direction of the field. An element's sites are numbered in the structure's order.", "The listed frequencies are harmonic, at Γ and transverse, with each degenerate set given once, and a negative one is imaginary. Stability away from Γ wasn't calculated.", "The remaining notes are on the crystal's structure and ground state.", "A measured crystal that otherwise matches it is reported with a distortion to a lower symmetry, which the calculated one lacks.", "r²SCAN can choose the wrong magnetic order, or give one to a crystal that really has none."], "caution": "Some of these results are doubtful; see the notes after them.", "structure": {"cell": {"a": 10.021, "b": 6.824, "c": 6.147, "beta": 116.3}, "sites": [["Cu", "2a", 0, 0, 0], ["Cu", "2c", 0, 0, 0.5], ["Cu", "4e", 0.25, 0.25, 0], ["O", "4i", 0.2179, 0, 0.1441], ["O", "8j", 0.0475, 0.193, 0.7602], ["H", "4i", 0.2634, 0, 0.3221], ["H", "8j", 0.0208, 0.3043, 0.2842], ["Cl", "4i", 0.3131, 0, 0.6914]], "relaxed_in": "r²SCAN", "starting_structure": "a calculated one from the Materials Project"}, "values": {"static_permittivity": null, "electronic_permittivity": 3.29, "ionic_permittivity": null, "refractive_index": 1.81, "principal_refractive_indices": [1.801, 1.807, 1.835], "birefringence": 0.034, "reflectance_below_the_gap": 0.084, "electronic_polarisability_Å3_per_formula_unit": 9.74, "static_permittivity_tensor": null, "electronic_permittivity_tensor": [[3.31, 0, 0.05], [0, 3.24, 0], [0.05, 0, 3.32]], "born_charges_e": [{"site": "Cu1", "mean": 1.95, "tensor": [[2.56, 0, -0.21], [0, 1.58, 0], [-0.29, 0, 1.69]]}, {"site": "Cu2", "mean": 1.83, "tensor": [[1.43, 0, 0.17], [0, 1.87, 0], [-0.03, 0, 2.19]]}, {"site": "Cu3", "mean": 1.92, "tensor": [[1.96, 0.43, 0.1], [0.6, 2.0, 0.08], [0.24, 0.1, 1.78]]}, {"site": "O1", "mean": -1.34, "tensor": [[-1.21, 0, 0.14], [0, -1.31, 0], [0.12, 0, -1.5]]}, {"site": "O2", "mean": -1.41, "tensor": [[-1.49, 0.27, -0.16], [0.02, -1.41, -0.13], [-0.13, -0.21, -1.32]]}, {"site": "H1", "mean": 0.58, "tensor": [[0.19, 0, -0.2], [0, 0.18, 0], [-0.15, 0, 1.37]]}, {"site": "H2", "mean": 0.56, "tensor": [[0.77, 0.6, 0.08], [0.51, 0.71, 0.16], [0.05, 0.14, 0.19]]}, {"site": "Cl", "mean": -1.36, "tensor": [[-1.51, 0, 0.14], [0, -1.21, 0], [0.13, 0, -1.35]]}], "infrared_active_frequencies_cm-1": [86, 104, 107, 110, 117, 148, 165, 165, 177, 210, 210, 289, 303, 347, 411, 412, 460, 482, 491, 498, 519, 723, 735, 915, 918, 990, 1015, 3398, 3456, 3488], "permittivity_that_each_adds": null, "other_optical_frequencies_cm-1": [-125, 117, 128, 139, 283, 286, 354, 361, 410, 456, 466, 504, 673, 774, 897, 945, 977, 1004, 3401, 3455, 3497], "highest_polar_longitudinal_frequency_cm-1": 3531}, "measured": ["Measured on Cu2Cl(OH)3 (atacamite, Pnma): refractive index 1.86 (at 589 nm, single listed value).", "Measured on Cu2Cl(OH)3 (atacamite, Pnma): refractive index 1.86 (at 589 nm).", "Measured on Cu2Cl(OH)3 (atacamite, Pnma): size of the birefringence 0.05 (at 589 nm).", "Measured on Cu2Cl(OH)3 (atacamite, Pnma): size of the birefringence 0.047 (single crystal, at 589 nm).", "Measured on Cu2(OH)3Cl (atacamite, Pnma): size of the birefringence 0.049 (at 589 nm, gamma minus alpha)."], "ground_state": {"method": "r²SCAN", "program": "dft", "energy_above_hull_meV_per_atom": 6, "magnetic_order": "ferrimagnetic"}, "notes_on_the_results": {"notes": ["The static permittivity is too unsure to count as a result. A vibration at Γ is imaginary, at 125i cm⁻¹, so in r²SCAN the crystal would distort, unless zero-point motion or heat holds it. The ions' response holds only at a minimum. Moving the atoms along the vibration at 125i cm⁻¹ would lower the space group to P-1. As calculated, the static permittivity would be 6.48 along b, and from 6.45 to 7.82 in the plane of a and c, with a mean of 6.92.", "The lowest optical vibration's kinetic energy is 94% O, and the highest one's 94% H.", "By site, the lowest vibration's kinetic energy is 94% O2.", "Where the gap without exact exchange is narrow or closed, as it is here, HSE06's electronic permittivity can be far off.", "The structure's symmetry forbids piezoelectricity.", "For comparison, the crystal was relaxed again and calculated wholly in PBEsol, with a U of 7 eV on Cu. Its volume there is 1.3% smaller. Its gap on the k-mesh is then 1.31 eV. That gives a mean electronic permittivity of 4.05 and no firm static one, with the lowest vibration at 120i cm⁻¹. That relaxation, and any run in PBEsol with phonons or Berry phases, count in this record's times, but not in its values.", "The remaining notes are on the crystal's structure and ground state.", "The crystal lies 6 meV per atom above another structure of this formula, one from the Materials Project in space group P2_1/c.", "Its opposed Cu moments are equal, as in an antiferromagnet, and it counts as ferrimagnetic only because no symmetry relates their sites.", "Without a U, the gap in r²SCAN of a compound with moments on an open d shell can be several times too narrow."]}, "run_times": {"this_property": ["r²SCAN finite-difference Γ-point phonons with their ground state (18 atoms, 192 k-points, spin-polarised): 13 min on 16 vCPUs (Intel Xeon).", "r²SCAN single point with Berry-phase polarisation, 32 runs (18 atoms, 6×6×6 k-mesh, spin-polarised): 15 to 48 s each on 16 vCPUs (Intel Xeon), summing to 17 min.", "HSE06 single point (18 atoms, 48 k-points, spin-polarised): 42 s on 16 vCPUs (Intel Xeon).", "HSE06 DFPT permittivity and Born charges with their ground state (18 atoms, 48 k-points, further k-points of its own for the field's response, spin-polarised): 7.0 min on 32 vCPUs (Intel Xeon).", "PBEsol+U single point, 4 runs (18 atoms, spin-polarised): from 11 s (24 k-points, light settings) to 19 s (48 k-points) on 4 vCPUs (Intel Xeon), summing to 55 s.", "PBEsol+U search for the lowest filling of the orbitals, 2 runs (18 atoms, 18 k-points, spin-polarised, light settings): 13 to 54 s each on 4 vCPUs (Intel Xeon).", "PBEsol+U relaxation, 2 runs (18 atoms, spin-polarised): 12 s (48 k-points, 9 steps) and 14 s (192 k-points, 2 steps) on 16 vCPUs (Intel Xeon).", "PBEsol+U single point with band energies, 3 runs (18 atoms, 192 k-points, spin-polarised): from 11 s (bands at 30 k-points) to 25 s (bands at 116 k-points) on 16 vCPUs (Intel Xeon), summing to 48 s.", "PBEsol+U DFPT Γ-point phonons, permittivity and Born charges with their ground state (18 atoms, 80 k-points, further k-points of its own for the field's response, spin-polarised): 1.9 min on 16 vCPUs (Intel Xeon).", "Together these used 13 vCPU-hours."]}}